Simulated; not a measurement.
{"formula": "Ga2O3", "space_group": "R-3c", "property": "core-level shift in X-ray photoemission", "of": {"line": "Ga 2p", "reference": "gallium, in space group 64"}, "method": {"name": "r²SCAN without spin–orbit coupling, with a core electron taken out of one atom in a supercell of 80 atoms, and the valence electrons relaxed (ΔSCF). Our own script subtracts the reference crystal's result", "program": "VASP 6.6.1, with our DFT code and pydefect 0.10.1 for a charged supercell's images", "known_error": "In our tests on 16 lines of oxides with a gap, 11 shifts were 0.4 to 1.5 eV above the measured ones, by 1.1 on average, and the others, which were Ti's and those of the narrow-gap Bi₂O₂Se, were up to 0.8 below them."}, "notes": ["The hole leaves the supercell charged. The screening part includes a correction of +0.57 eV for its periodic images, with the electrons' permittivity of 3.9 to 4.0 that our DFT code gives in r²SCAN.", "Counted from the valence band's top, as the known error's measurements of such crystals are too, a shift tells as much of that top as of the atom's charge. Counted from the Fermi level, as most spectra are, the line would lie higher by up to that top's real distance from the conduction band. The top is r²SCAN's, whose error differs between kinds of state, so a small shift between two crystals with unlike tops may be the functional's.", "A positive shift is a higher binding energy than the reference's. The initial-state part is from the level's depth in the ground state, and the screening part is positive where the hole is screened less well than in the reference. Satellites, vibrations and surfaces are left out.", "The level's depth is from the crystal's own cell, and the screening part from two runs of the supercell with the same settings, with the hole and without. There the hole's atom is a species of its own, and the others may have softer PAW files.", "The reference was calculated at its measured structure.", "The remaining notes are on the crystal's structure and ground state.", "The measured crystal that matches it was made under high pressure, and may be only metastable at normal pressure.", "A real form can lie above another if it is made at high pressure or temperature. DFT can also misrank two forms, as r²SCAN puts rutile above anatase, and hcp Co above bcc.", "The gap in r²SCAN is typically 20 to 30% too narrow, by our tests."], "caution": "The crystal's structure or ground state is in some doubt; see the notes after the results.", "values": {"binding_energy_from_the_valence_band_top_eV": 1115.17, "binding_energy_shift_eV": -1.23, "initial_state_part_eV": -3.39, "screening_part_eV": 2.16, "counted_from": "the valence band's top", "reference_counted_from": "the Fermi level"}, "structure": {"cell": {"a": 4.985, "c": 13.441}, "sites": [["Ga", "12c", 0, 0, 0.1446], ["O", "18e", 0.3036, 0, 0.25]], "relaxed_in": "r²SCAN", "starting_structure": "a measured one from the Crystallography Open Database"}, "ground_state": {"method": "r²SCAN", "program": "our DFT code", "energy_above_hull_meV_per_atom": 18, "magnetic_order": "none"}, "notes_on_the_results": {"notes": ["The remaining notes are on the crystal's structure and ground state.", "The crystal lies 18 meV per atom above another structure of this formula, a measured one (COD 2004987) in space group C2/m."]}, "run_times": {"this_property": ["Our DFT code, r²SCAN DFPT permittivity and Born charges with their ground state (10 atoms, 98 k-points, 98-point k-mesh for the density and further k-points of its own for the field's response): 15 s on 4 vCPUs (AMD EPYC).", "pydefect, image-charge correction: 1 s on 4 vCPUs (AMD EPYC).", "Its runs, timed or not, include those on its reference."]}}